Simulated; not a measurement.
{"material": "amorphous As₄₄Te₅₆", "family": "selector and phase-change alloys", "design": {"base": "Te", "second": "As", "second_percent": 44, "third": null, "third_percent": 0, "fourth": null, "fourth_percent": 0}, "nominal_atomic_percent": {"As": 44.0, "Te": 56.0}, "method": "One cell of this glass, which learned potentials quenched from the melt and DFT then relaxed. One cell's values scatter about the glass's. The melts were cooled under a load, which was chosen to bring six trial glasses near their measured densities. So fast a quench leaves more disorder than a real glass has, and the composition may really crystallise or unmix. VASP then calculated the cells in r²SCAN+rVV10 at one k-point, without spin. A cell counts as relaxed if no force is over 0.15 eV/Å. A learned potential proposes how the ions follow a strain or a field, and directions in which it slides are pinned. That can leave one cell's modulus a fifth too high. The moduli are Voigt's averages, an upper bound. Neighbours are counted within 0.4 Å of the sum of their covalent radii but not across four-membered rings, and their means are over the atoms. The mean bond length averages each kind of bond's median. The formation energy is from the elements' crystals and molecules, whose runs had their own cutoff and k-meshes, with no correction. The electrons' responses are plain r²SCAN's. The spectrum is of independent electrons on a finer mesh, with the empty bands raised by HSE06's shift. Tauc's line is fitted where α is 100,000 to 400,000 per cm. The index is at 1550 nm, from that spectrum alone. The index leaves out the defects' absorption, below the Tauc gap or under 0.25 eV in r²SCAN. A nearly gapless cell's index can be a fifth from the others'.", "check_against_measurements": {"summary": "Against measurements on chalcogenide films and glasses, this method's mean error, and its root-mean-square error in a change, were: density 3% low and 4% (32 cases, and 1 with no value); Young's modulus 14% low and 20% (32 cases); index 7% high and 11% (18 cases); dielectric constant κ 4% high and 24% (8 cases, and 2 with no value); Tauc gap 22% low and 29% (27 cases). Over amorphous materials of all sorts, they were 1% high and 2% for 50 bond lengths, and 1% high and 13% for 53 coordination numbers. Between like materials the Tauc gap did no better than predicting no change. There were too few cases to judge dielectric constant κ. No formation energy or thermal conductivity was compared.", "properties": {"density": {"bar": "met", "least_change_taken_as_resolved": "10%"}, "Young's modulus": {"bar": "missed, with an error in a change of 20%, against a bar of 13% and 44% for predicting no change", "least_change_taken_as_resolved": "22%"}, "refractive index": {"bar": "missed, with an error in a change of 11%, against a bar of 3.5% and 22% for predicting no change", "least_change_taken_as_resolved": "13%"}, "mean bond length": {"bar": "missed, with an error in a change of 2.7% among films, against a bar of 2% and 22% for predicting no change", "least_change_taken_as_resolved": "4%"}, "mean coordination number": {"bar": "missed, with an error in a change of 13% (15% among films), against a bar of 10% and 69% for predicting no change", "least_change_taken_as_resolved": "17%"}}, "failed": {"Tauc gap, between like materials": "an error in a change of 29%, against a bar of 9% and 24% for predicting no change"}}, "atoms_in_the_cell": {"As": 44, "Te": 56}, "density_g_per_cm3": 5.395, "youngs_modulus_gpa": 20.593, "mean_coordination": 2.5, "mean_bond_length_angstrom": 2.659, "formation_energy_ev_per_atom": 0.125, "bulk_modulus_gpa": 17.498, "shear_modulus_gpa": 7.897, "failures": [], "structure_from_the_learned_potential": {"cubic_cell_side_angstrom": 14.531, "positions_angstrom": {"As": [[13.556, 14.446, 4.588], [9.222, 6.589, 7.081], [4.103, 8.626, 6.326], [6.853, 0.802, 12.368], [12.847, 11.651, 3.882], [10.989, 4.244, 9.182], [0.671, 2.053, 2.159], [0.28, 6.889, 0.101], [7.57, 12.88, 10.038], [8.836, 4.255, 7.914], [8.963, 14.298, 11.496], [13.745, 11.953, 8.984], [5.632, 10.25, 5.272], [2.195, 12.506, 11.014], [6.985, 6.09, 2.365], [5.522, 13.573, 11.224], [9.084, 4.886, 2.781], [3.94, 3.893, 10.755], [3.267, 3.234, 5.792], [2.997, 1.192, 2.64], [7.703, 9.04, 4.676], [1.992, 0.266, 10.236], [14.161, 14.334, 2.128], [3.034, 5.314, 1.894], [13.641, 11.084, 6.147], [4.699, 8.638, 2.669], [9.18, 1.683, 9.911], [7.421, 4.114, 12.418], [9.052, 9.563, 9.538], [9.88, 11.313, 12.428], [14.472, 8.767, 5.848], [6.941, 2.523, 10.575], [7.76, 10.76, 11.297], [12.743, 4.594, 1.979], [9.855, 2.645, 6.236], [4.244, 7.165, 0.753], [10.954, 10.028, 3.962], [13.619, 6.874, 2.265], [8.938, 10.613, 0.076], [7.133, 8.551, 2.314], [2.706, 0.92, 5.058], [4.245, 6.969, 4.489], [10.57, 11.997, 1.357], [14.35, 12.201, 11.352]], "Te": [[5.205, 3.33, 0.441], [6.499, 0.149, 3.461], [7.758, 2.44, 1.095], [10.567, 5.502, 0.73], [7.982, 7.349, 13.582], [7.07, 12.508, 14.479], [10.709, 8.966, 11.544], [10.993, 0.275, 4.177], [0.695, 0.732, 13.494], [10.318, 6.681, 4.331], [8.746, 11.528, 3.983], [11.311, 12.791, 9.464], [4.41, 0.351, 9.176], [4.575, 8.992, 10.61], [4.592, 10.406, 13.204], [1.847, 5.6, 10.94], [11.373, 1.571, 1.728], [3.829, 2.141, 12.81], [1.14, 8.838, 8.185], [12.66, 0.006, 12.505], [12.63, 11.183, 14.405], [13.188, 8.764, 9.732], [0.388, 14.213, 8.101], [4.807, 13.926, 5.495], [12.215, 4.536, 4.576], [1.571, 4.64, 14.322], [0.219, 9.657, 11.839], [13.802, 3.884, 11.773], [2.38, 12.938, 13.66], [11.541, 8.568, 0.368], [14.452, 2.465, 4.673], [1.857, 2.872, 7.949], [5.227, 7.103, 8.125], [10.123, 12.459, 6.95], [2.497, 8.87, 14.251], [5.606, 2.817, 6.866], [1.413, 5.693, 8.142], [12.095, 2.4, 7.654], [9.413, 14.239, 0.546], [4.334, 11.164, 8.913], [7.838, 7.201, 9.541], [11.702, 6.489, 7.917], [5.403, 5.757, 11.912], [8.471, 0.709, 7.53], [6.722, 11.233, 7.469], [6.693, 2.841, 4.317], [11.523, 2.509, 12.994], [1.885, 9.84, 4.4], [10.986, 9.711, 6.599], [0.007, 10.444, 2.231], [2.067, 13.253, 2.38], [9.424, 5.762, 11.793], [12.913, 6.349, 12.918], [1.582, 12.221, 6.068], [1.207, 6.104, 3.633], [6.649, 6.135, 5.019]]}}, "structure_relaxed_by_dft": {"cubic_cell_side_angstrom": 14.757, "positions_angstrom": {"As": [[13.694, 14.615, 4.607], [9.134, 6.618, 7.296], [4.215, 8.744, 6.509], [6.882, 0.728, 12.682], [13.078, 11.826, 4.033], [11.088, 4.41, 9.45], [0.372, 2.058, 2.089], [0.185, 7.153, 14.701], [7.674, 13.146, 10.239], [8.85, 4.314, 8.306], [9.051, 14.551, 11.746], [13.971, 12.27, 9.218], [5.83, 10.329, 5.485], [2.333, 12.848, 11.2], [7.03, 6.216, 2.411], [5.562, 13.8, 11.337], [9.176, 5.078, 2.85], [4.149, 4.095, 11.002], [3.586, 3.206, 5.589], [2.739, 1.199, 2.388], [7.867, 9.02, 4.849], [2.129, 0.351, 10.269], [14.103, 14.516, 2.137], [3.102, 5.547, 1.733], [13.979, 11.428, 6.328], [4.839, 8.89, 2.774], [9.267, 1.799, 10.272], [7.508, 4.275, 12.831], [9.03, 9.844, 9.56], [10.121, 11.355, 12.547], [14.73, 9.069, 6.036], [7.013, 2.58, 11.029], [7.903, 11.001, 11.478], [12.854, 4.707, 1.833], [9.79, 2.753, 6.562], [4.276, 7.524, 0.786], [11.284, 10.061, 4.312], [13.882, 6.924, 2.18], [9.195, 10.527, 14.704], [7.28, 8.689, 2.448], [2.665, 0.979, 4.837], [4.247, 7.188, 4.549], [10.719, 11.952, 1.41], [14.688, 12.529, 11.568]], "Te": [[5.348, 3.256, 0.576], [6.467, 14.57, 3.09], [7.971, 2.272, 0.879], [10.606, 5.677, 0.731], [8.05, 7.681, 13.569], [7.348, 12.483, 14.637], [10.83, 9.066, 11.405], [11.083, 0.196, 4.468], [0.811, 0.915, 13.668], [10.44, 6.724, 4.458], [8.984, 11.434, 4.24], [11.62, 13.278, 9.701], [4.589, 0.434, 9.309], [4.739, 9.149, 10.881], [4.89, 10.56, 13.417], [1.911, 5.632, 11.019], [11.168, 1.521, 2.004], [4.047, 2.288, 13.081], [1.313, 8.906, 8.316], [12.991, 0.077, 12.787], [12.858, 11.306, 0.012], [13.645, 8.988, 9.88], [0.516, 14.453, 8.2], [4.596, 13.87, 4.984], [12.377, 4.549, 4.438], [1.608, 4.948, 14.422], [0.285, 9.939, 12.04], [13.837, 3.927, 11.983], [2.261, 13.312, 13.897], [11.73, 8.651, 0.447], [14.572, 2.418, 4.688], [2.276, 2.946, 7.834], [5.101, 6.968, 8.295], [10.33, 12.672, 7.265], [2.667, 9.374, 14.605], [5.889, 2.372, 6.557], [1.711, 5.752, 8.151], [12.17, 2.725, 7.722], [9.766, 14.258, 0.425], [4.522, 11.278, 9.131], [7.713, 7.473, 9.518], [11.592, 6.765, 8.263], [5.49, 5.951, 12.288], [8.635, 0.73, 7.907], [6.895, 11.419, 7.626], [7.106, 2.399, 4.033], [11.734, 2.507, 13.319], [1.98, 9.951, 4.565], [11.29, 9.956, 6.969], [14.734, 10.542, 2.398], [1.784, 13.47, 2.384], [9.409, 5.882, 11.921], [12.97, 6.391, 13.073], [1.713, 12.417, 6.332], [1.171, 5.839, 3.506], [6.552, 6.072, 4.993]]}}, "run_times": ["melt and quench on a learned NEP in LAMMPS, and an anneal on PET-MAD-S 1.6, 6 runs (100 atoms): 981 to 1,461 s each on 4 vCPUs (AMD EPYC).", "r²SCAN+rVV10 relaxation in VASP, 6 runs (100 atoms): 538 to 1,918 s each on 16 vCPUs (AMD EPYC, Intel Xeon).", "r²SCAN response to a field in VASP, with no result, 3 runs: 68 to 7,917 s each on 16 vCPUs (AMD EPYC, Intel Xeon).", "r²SCAN+rVV10 elastic constants in VASP, 6 runs (100 atoms): 1,079 to 1,540 s each on 16 vCPUs (AMD EPYC, Intel Xeon).", "HSE06 levels in VASP, 4 runs (100 atoms): 178 to 246 s each on 16 vCPUs (AMD EPYC).", "r²SCAN optical spectrum in VASP, 4 runs (100 atoms): 605 to 764 s each on 16 vCPUs (AMD EPYC, Intel Xeon).", "r²SCAN response to a field in VASP (100 atoms): 3,885 s on 16 vCPUs (AMD EPYC)."]}